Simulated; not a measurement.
{"formula": "Pb7O4(BO3)Br3", "space_group": "C2/c", "property": "relaxed structure and ground state", "method": {"name": "vdW-DF-cx", "program": "VASP 6.6.1", "in_general": "The crystal is relaxed with density functional theory in VASP, a plane-wave PAW code, using vdW-DF-cx, a nonlocal van der Waals functional, with spin. DFT starts from a learned potential's guess (PET-MAD or PET-OMat) where that lies near the starting structure, and from the starting structure too where the guess goes far. A few collinear magnetic orders are tried wherever a moment survives, and the relaxation keeps the starting symmetry unless such an order lowers it. All this is at 0 K, for perfectly ordered crystals, without zero-point energy, spin–orbit coupling or a Hubbard U. VASP gives the energies, forces and stresses, and our own optimiser moves the atoms and the cell, with the stress corrected for the finite cutoff.", "caveats": ["Spin–orbit coupling, which is left out, may narrow this gap. In our tests on 186 insulators with lead, pooled over methods from PBE and r²SCAN to hybrids and G₀W₀, it took 0.3 eV off the gap in the median, and up to 1.4."]}, "values": {"volume_Å3_per_atom": 21.02, "density_g_per_cm3": 7.96, "formation_energy_eV_per_atom": -1.34, "band_gap_eV": 1.73, "least_direct_gap_eV": 1.77, "magnetic_order": "none"}, "structure": {"cell": {"a": 16.075, "b": 8.954, "c": 21.186, "beta": 96.93}, "sites": [["Pb", "8f", 0.033, 0.1527, 0.9463], ["Pb", "8f", 0.0371, 0.2396, 0.1151], ["Pb", "8f", 0.1138, 0.4606, 0.5144], ["Pb", "8f", 0.1143, 0.3643, 0.6839], ["Pb", "8f", 0.1386, 0.2355, 0.2822], ["Pb", "8f", 0.1922, 0.0638, 0.5762], ["Pb", "8f", 0.2281, 0.1652, 0.8549], ["B", "8f", 0.2177, 0.0001, 0.7149], ["O", "8f", 0.0153, 0.3469, 0.0185], ["O", "8f", 0.0651, 0.0458, 0.0497], ["O", "8f", 0.103, 0.2596, 0.5881], ["O", "8f", 0.1418, 0.4237, 0.1241], ["O", "8f", 0.1897, 0.111, 0.1719], ["O", "8f", 0.2303, 0.0365, 0.2793], ["O", "8f", 0.2317, 0.144, 0.6951], ["Br", "4c", 0.25, 0.25, 0], ["Br", "4e", 0, 0.9586, 0.25], ["Br", "8f", 0.0788, 0.4612, 0.8488], ["Br", "8f", 0.1692, 0.1423, 0.4179]], "relaxed_in": "vdW-DF-cx", "starting_structure": "a measured one from the Crystallography Open Database", "before_relaxation": {"space_group": "C2/c", "cell": {"a": 16.197, "b": 8.928, "c": 21.278, "beta": 97.88}, "sites": [["Pb", "8f", 0.0327, 0.1523, 0.9465], ["Pb", "8f", 0.0384, 0.2387, 0.1143], ["Pb", "8f", 0.1122, 0.4602, 0.5144], ["Pb", "8f", 0.1144, 0.3654, 0.6833], ["Pb", "8f", 0.1393, 0.2347, 0.2827], ["Pb", "8f", 0.1901, 0.0647, 0.5756], ["Pb", "8f", 0.2295, 0.1655, 0.8533], ["B", "8f", 0.2165, 0.0036, 0.716], ["O", "8f", 0.0158, 0.3455, 0.0181], ["O", "8f", 0.066, 0.0442, 0.0491], ["O", "8f", 0.1024, 0.2611, 0.5892], ["O", "8f", 0.1428, 0.4212, 0.1253], ["O", "8f", 0.1899, 0.1037, 0.1706], ["O", "8f", 0.2286, 0.0388, 0.279], ["O", "8f", 0.2336, 0.1463, 0.6986], ["Br", "4c", 0.25, 0.25, 0], ["Br", "4e", 0, 0.9516, 0.25], ["Br", "8f", 0.0765, 0.4611, 0.8505], ["Br", "8f", 0.1693, 0.1418, 0.417]]}}, "measured": ["Measured at an unlisted temperature: a = 16.197 Å, b = 8.928 Å, c = 21.278 Å and β = 97.88° (Dong et al., Inorganic Chemistry, 2013; COD 4336254). The relaxed volume is 0.7% smaller. In the measured cell, the relaxed fractional coordinates put every atom within 0.08 Å of its measured place."], "notes_on_the_results": {"notes": ["Relaxed Pb₇O₄(BO₃)Br₃: space group C2/c, 72 atoms in the primitive cell, 21.02 Å³ per atom, 7.96 g/cm³", "Neighbours: Pb1 has 4 O at 2.36 to 2.42 Å, 3 Br (1 at 3.53, 1 at 3.58 and 1 at 3.64 Å) and 6 Pb at 3.65 to 3.88 Å [1 more Br at 4.25 Å]. Pb2 has 4 O (3 at 2.25 to 2.35 and 1 at 2.84 Å), 3 Br (1 at 3.40, 1 at 3.42 and 1 at 3.91 Å) and 9 Pb at 3.65 to 3.98 Å [1 more Br at 4.44 Å]. Pb3 has 4 O at 2.34 to 2.53 Å and 2 Br at 3.43 and 3.55 Å [2 more Br at 3.68 to 3.72 Å]. Pb4 has 4 O (2 at 2.22 to 2.35 and 2 at 2.68 to 2.72 Å, the nearest two 81° apart), 3 Br (1 at 3.22, 1 at 3.71 and 1 at 3.78 Å) and 1 Pb at 3.69 Å [1 more Br at 4.31 Å]. Pb5 has 3 O (1 at 2.32, 1 at 2.34 and 1 at 2.80 Å, the nearest two 79° apart) and 3 Br (1 at 2.98, 1 at 3.26 and 1 at 3.35 Å). Pb6 has 4 O at 2.27 to 2.62 Å and 3 Br (1 at 3.40, 1 at 3.42 and 1 at 3.44 Å) [1 more Br at 3.94 Å]. Pb7 has 3 O (1 at 2.23, 1 at 2.42 and 1 at 2.50 Å) and 3 Br (1 at 3.14, 1 at 3.25 and 1 at 3.57 Å) [1 more O at 3.40 Å]. B has 3 O (1 at 1.38 and 2 at 1.39 Å). O1, O2 and O3 have 4 Pb at 2.22 to 2.42 Å. O4 has 4 Pb (1 at 2.23, 2 at 2.35 and 1 at 2.53 Å). O5 has 1 B at 1.39 Å and 4 Pb at 2.50 to 2.84 Å. O6 and O7 have 1 B at 1.38 to 1.39 Å and 3 Pb at 2.32 to 2.72 Å. Br1 has 8 Pb at 3.14 to 3.64 Å. Br2 has 6 Pb (2 at 3.35, 2 at 3.78 and 2 at 3.91 Å, the nearest two 84° apart). Br3 has 7 Pb at 3.22 to 3.71 Å. Br4 has 6 Pb at 2.98 to 3.53 Å. The shortest Pb–B distance is 2.92 Å.", "Formation energy: −1.340 eV per atom, from fcc Pb (space group Fm-3m), α-rhombohedral B (space group R-3m), O₂ molecules and solid Br₂ (space group Cmce).", "Magnetism: no moments survive from a start with parallel spins.", "Band gap (vdW-DF-cx): 1.73 eV, indirect, from a point near k = (0, 0.4, 0) to Γ. At their nearest, the two edges' k-points lie 0.28 Å⁻¹ apart. The least direct gap is 1.77 eV, at Γ. Spin–orbit coupling, which is left out, may narrow this gap. In our tests on 186 insulators with lead, pooled over methods from PBE and r²SCAN to hybrids and G₀W₀, it took 0.3 eV off the gap in the median, and up to 1.4. Here k is in the reciprocal axes of the conventional cell."]}, "run_times": {"this_calculation": ["The learned potential PET-MAD, first guess at the structure, which DFT may not use (72 atoms): 17 s on 4 vCPUs (AMD EPYC).", "VASP, vdW-DF-cx single point (72 atoms, 4 k-points, spin-polarised, light settings): 31 min on 32 vCPUs (Intel Xeon).", "The learned potential PET-OMat, finite-difference Hessian to precondition DFT's relaxation, 2 runs (72 atoms): 18 to 20 s each on 4 vCPUs.", "VASP, vdW-DF-cx relaxation, 2 runs (72 atoms): 1.7 h (4 k-points, 6 steps) and 2.0 h (16 k-points, 3 steps) on 32 vCPUs.", "VASP, vdW-DF-cx single point with band energies (72 atoms, 9 k-points, bands at 46 k-points): 2.4 h on 32 vCPUs (AMD EPYC).", "Together these used 211 vCPU-hours."]}}